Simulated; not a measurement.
{"formula": "C9H7NaO7", "space_group": "P-1", "property": "Seebeck coefficient against doping and temperature", "of": {"carriers": "holes"}, "method": {"name": "Boltzmann equation at a constant relaxation time, on HSE06's bands with spin–orbit coupling, as our own script fitted them to its levels and r²SCAN's", "program": "The DFT code and BoltzTraP2 26.3.1", "known_error": "In our only tests with gaps over 1 eV in r²SCAN, on three oxides and TiCoSb, whose gaps reach 2.2 eV, it fell short of all 14 measured coefficients, typically by a third. Our checks add no k-points between the lines that a note describes, so a value can occasionally be off by several times what they show, above all where many bands cross near an edge, as in a supercell."}, "notes": ["Each mass is that of one parabolic band with as many holes and the same conductivity or Seebeck coefficient.", "While one sign of carrier conducts, the coefficient depends on how the relaxation time changes with energy, and not on its length. The second set of values has scattering in proportion to the density of states, which in doped crystals missed measurements by more, nearly always falling short, and sometimes had the wrong sign.", "The highest power factor is sought among the dopings of 10¹⁷ to 10²¹ per cm³ that give the coefficient the carriers' own sign, and leave the Fermi level within 0.5 eV of the gap.", "Doping only moves the Fermi level in the static crystal's bands, which is crude at 10²¹ per cm³. Phonon drag and polarons are left out, and whether the crystal can be so doped or so heated isn't calculated.", "The remaining notes are on the crystal's structure and ground state.", "The gap in r²SCAN+rVV10 is typically 20 to 30% too narrow, by our tests."], "caution": "Some of these results are doubtful; see the notes after them.", "values": {"net_doping_per_cm3": [1e+18, 1e+19, 1e+20, 1e+21], "seebeck_coefficient_microvolt_per_K": {"300 K": [654, 456, 258, 68], "600 K": [705, 506, 308, 107], "900 K": [731, 532, 334, 132]}, "seebeck_coefficient_with_scattering_by_density_of_states_microvolt_per_K": {"300 K": [630, 431, 234, 48], "600 K": [686, 487, 289, 91], "900 K": [716, 518, 319, 118]}, "seebeck_coefficient_by_axis_microvolt_per_K": {"best conducting": {"300 K": [652, 454, 256, 66], "600 K": [703, 504, 306, 106], "900 K": [728, 530, 331, 128]}, "second": {"300 K": [659, 460, 263, 70], "600 K": [703, 504, 305, 98], "900 K": [723, 524, 325, 118]}, "third": {"300 K": [null, null, null, null], "600 K": [807, 608, 414, 245], "900 K": [859, 660, 462, 264]}}, "conductivity_over_relaxation_time_1e18_per_ohm_m_s": {"300 K": [0.01, 0.1, 1.0, 7.8], "600 K": [0.0075, 0.075, 0.73, 5.8], "900 K": [0.0055, 0.055, 0.54, 4.4]}, "conductivity_over_relaxation_time_by_axis_1e18_per_ohm_m_s": {"best conducting": {"300 K": [0.021, 0.21, 2.1, 15], "600 K": [0.015, 0.15, 1.5, 12], "900 K": [0.011, 0.11, 1.1, 8.7]}, "second": {"300 K": [0.0096, 0.096, 0.94, 7.6], "600 K": [0.007, 0.07, 0.69, 5.4], "900 K": [0.0051, 0.05, 0.49, 3.9]}, "third": {"300 K": [null, null, null, null], "600 K": [0.00041, 0.0041, 0.041, 0.45], "900 K": [0.00053, 0.0053, 0.053, 0.59]}}, "fermi_level_below_the_valence_band_top_eV": {"300 K": [-0.14, -0.08, -0.02, 0.08], "600 K": [-0.34, -0.22, -0.09, 0.05], "900 K": [-0.54, -0.37, -0.18, 0.02]}, "conductivity_mass_in_electron_masses": {"300 K": [2.7, 2.7, 2.8, 3.6], "600 K": [3.8, 3.8, 3.9, 4.9], "900 K": [5.1, 5.1, 5.2, 6.4]}, "seebeck_mass_in_electron_masses": {"300 K": [3.5, 3.5, 3.4, 2.3], "600 K": [2.6, 2.6, 2.5, 1.9], "900 K": [2.1, 2.1, 2.1, 1.7]}, "highest_power_factor_over_relaxation_time_1e10_W_per_m_K2_s": {"300 K": 7.9, "600 K": 9.5, "900 K": 9.2}, "doping_at_that_power_factor_per_cm3": {"300 K": 3e+20, "600 K": 4e+20, "900 K": 5e+20}, "seebeck_coefficient_at_that_power_factor_microvolt_per_K": {"300 K": 180, "600 K": 194, "900 K": 196}, "gap_of_these_bands_eV": 4.29}, "structure": {"cell": {"a": 6.873, "b": 6.876, "c": 10.524, "alpha": 87.86, "beta": 83.17, "gamma": 68.17}, "sites": [["Na", "2i", 0.2163, 0.3234, 0.4123], ["H", "2i", -0.0317, 0.8238, 0.0876], ["H", "2i", 0.0684, 0.3396, 0.1588], ["H", "2i", 0.1146, 0.7573, 0.6942], ["H", "2i", 0.2013, 0.513, 0.6757], ["H", "2i", 0.2403, 0.9853, 0.5739], ["H", "2i", 0.2375, 0.7695, 0.8999], ["H", "2i", 0.3004, 0.2667, 0.8519], ["C", "2i", 0.0244, 0.8289, 0.3367], ["C", "2i", 0.1273, 0.8071, 0.1012], ["C", "2i", 0.1827, 0.8123, 0.2236], ["C", "2i", 0.2773, 0.776, 0.9958], ["C", "2i", 0.3599, 0.2854, 0.1031], ["C", "2i", 0.3899, 0.7861, 0.2409], ["C", "2i", 0.4441, 0.8089, 0.3722], ["C", "2i", 0.4605, 0.2466, 0.865], ["C", "2i", 0.4835, 0.7499, 0.0122], ["O", "2i", 0.0533, 0.693, 0.4185], ["O", "2i", 0.0769, 0.6348, 0.7111], ["O", "2i", 0.1497, 0.0034, 0.6629], ["O", "2i", 0.1688, 0.3104, 0.0771], ["O", "2i", 0.309, 0.9618, 0.4368], ["O", "2i", 0.3872, 0.3154, 0.5921], ["O", "2i", 0.4057, 0.292, 0.2113]], "relaxed_in": "r²SCAN+rVV10", "starting_structure": "a measured one from the Crystallography Open Database"}, "ground_state": {"method": "r²SCAN+rVV10", "program": "dft", "energy_above_hull_meV_per_atom": 132, "magnetic_order": "none"}, "notes_on_the_results": {"notes": ["The bands are r²SCAN's, corrected by a fit to HSE06's own levels at 37 k-points. Near the edges the fit misses a point that is left out of it by about 8 meV, on average.", "The bands have a gap of 4.29 eV, against a gap of 3.45 eV in r²SCAN with spin–orbit coupling.", "Within 0.3 eV of their top, the valence bands have maxima at the zone-boundary point k = (0.5, 0, 0.5) (one valley) and at the zone-boundary point k = (0.5, 0, 0.5) (one valley, 0.22 eV lower). Here k is in the reciprocal axes of the conventional cell. Valleys with a barrier of under 15 meV between them count as one. Where two bands cross, the interpolation can make the crossing look like a valley.", "The sums count the calculated bands' states within 1.2 eV of the band edges, with BoltzTraP2's limit on the Fermi function's argument (fd._FD_XMAX) set to 60. For the second set, our script finds the mean squared velocity at each energy in bins of 0.005 meV, on up to eight randomly shifted k-meshes.", "BoltzTraP2 interpolated the bands from 561 k-points that symmetry leaves distinct, and misses further points near the edges by about 1 meV. The crystal's lattice planes lie up to 10.4 Å apart, so each k-point near a band edge was put on a line of 12 across the zone, at right angles to those planes. As a check, the sums were repeated with lines of half as many, and with a Fourier series that is smoother from one line to the next, each time with other random shifts. That changes the given tables of Seebeck coefficients and conductivities by 4% or less, with a coefficient's size taken as at least 86 μV/K and at most 500. The values along an axis are null wherever it conducts under 2% as well as the best, since the fit's errors of a few meV can exceed the bands' own dispersion along it.", "The values without an axis are for grains of all orientations side by side. In so low a symmetry the axes are the conductivity's principal ones, which are found anew at each doping and temperature. It can conduct under 5% as well along the third as it does at best, so the coefficient there is of little use.", "The remaining notes are on the crystal's structure and ground state.", "Its volume ends 5% smaller than in the measured structure from which it began."]}, "run_times": {"this_property": ["r²SCAN single point, 2 runs (48 atoms): 10 s (24 k-points) and 19 s (90 k-points) on 16 vCPUs (AMD EPYC).", "r²SCAN single point with band energies, 3 runs (48 atoms, 24 k-points): from 10 s (bands at 15 k-points) to 25 s (bands at 82 k-points) on 16 vCPUs (AMD EPYC), summing to 54 s.", "r²SCAN+SOC single point with band energies, 5 runs (48 atoms, 24 k-points): from 39 s (bands at 7 k-points) to 1.9 min (bands at 77 k-points) on 16 vCPUs (Intel Xeon), summing to 7.8 min.", "Gaussian-process model of a hybrid's correction to the bands, 3 runs: 2 s each on 4 vCPUs (Intel Xeon), summing to 6 s.", "HSE06+SOC single point with band energies, 4 runs (48 atoms, 12 k-points, light settings): from 1.9 min (bands at 9 k-points) to 3.0 min (bands at 6 k-points) on 32 vCPUs (Intel Xeon), summing to 9.7 min.", "r²SCAN+SOC single point with band energies, 5 runs (48 atoms, 24 k-points, bands at 79 k-points): 2.5 to 3.3 min each on 16 vCPUs (Intel Xeon), summing to 15 min.", "BoltzTraP2, band interpolation and Boltzmann transport, 3 runs (48 atoms, 13 bands): from 13 s (561 irreducible k-points) to 16 s (282 irreducible k-points) on 4 vCPUs (Intel Xeon), summing to 43 s.", "BoltzTraP2, band interpolation and search for valleys (48 atoms, 13 bands, 172 irreducible k-points): 2 s on 4 vCPUs (Intel Xeon).", "Together these used 12 vCPU-hours."]}}